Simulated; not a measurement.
{"formula": "KLiPaSe3", "space_group": "Cmcm", "property": "altermagnetism and spin splitting", "method": {"name": "r²SCAN+rVV10", "program": "dft", "known_error": "Its classing of a given order agreed with a second analysis for all 137 antiferromagnets in our tests, so it is as sure as the calculated order and structure."}, "notes": ["The values leave out spin–orbit coupling.", "The remaining notes are on the crystal's structure and ground state.", "Few compounds of Pa have been made, so a missing competing phase is likelier than usual.", "A partly filled 5f shell has several states in r²SCAN, and a calculation can end in one that is up to 0.1 eV per atom above the lowest, with another gap and another ranking of the magnetic orders.", "The moments on protactinium are the spins alone, without the orbital moment, which opposes the spin and is usually as large or larger. The real moments on protactinium, and their order, may be quite different, or they may vanish.", "r²SCAN puts the filled 5f levels of protactinium too high and the empty ones too low, so the real gap may be much wider than r²SCAN's.", "With spin–orbit coupling a gap in r²SCAN+rVV10 is usually too narrow, so it needn't be nearer the real one than the gap without.", "r²SCAN+rVV10 can choose the wrong magnetic order, or give one to a crystal that really has none."], "caution": "The crystal's structure or ground state is in some doubt; see the notes after the results.", "structure": {"cell": {"a": 4.257, "b": 14.027, "c": 10.996}, "sites": [["K", "4c", 0, 0.2572, 0.25], ["Li", "4c", 0, 0.5359, 0.25], ["Pa", "4a", 0, 0, 0], ["Se", "4c", 0, 0.9381, 0.25], ["Se", "8f", 0, 0.37, 0.5562]], "relaxed_in": "r²SCAN+rVV10", "starting_structure": "a calculated one from the Open Quantum Materials Database"}, "values": {"is_altermagnet": false, "largest_spin_moment_within_a_sphere_μB": 0.98, "best_other_order_less_best_altermagnet_meV_per_magnetic_atom": -1.9}, "ground_state": {"method": "r²SCAN+rVV10", "program": "dft", "energy_above_hull_meV_per_atom": 0, "magnetic_order": "antiferromagnetic"}, "notes_on_the_results": {"notes": ["In the calculated order, spins are opposed in all of the Pa–Pa pairs at 4.26 Å and in all at 5.50 Å. The real crystal's pattern can be another.", "It isn't an altermagnet, since a translation takes one spin's atoms to the other's, which makes the two spins' bands the same at every k-point. Of the orders that were searched, the best altermagnet lies 1.9 meV per Pa higher. That compares the best order of each sort on the structure and k-points of the search's rougher runs, and so leaves out what each gains by relaxing.", "The remaining notes are on the crystal's structure and ground state.", "The ground state's band edges weren't searched for again with spin–orbit coupling, so its gap with that may be too wide."]}}